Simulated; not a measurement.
{"formula": "WRhPt3", "space_group": "C2/c", "property": "plasma frequency and Fermi velocity", "method": {"name": "r²SCAN", "program": "The DFT code and BoltzTraP2 26.3.1", "known_error": "In our tests on 28 metals, its plasma frequencies missed the measured ones by 13% in the median and were mostly too high, most of all in the magnets Fe and FeSn, at 1.7 and 2.6 times the measured."}, "notes": ["BoltzTraP2 interpolated the bands from 3064 irreducible k-points. The sums over the Fermi surface are at 300 K, without spin–orbit coupling. The plasma frequency is Drude's, unscreened. All electrons are taken to have one mean free path λ, which isn't calculated. Correlations that make electrons heavier are left out."], "values": {"plasma_frequency_eV": 3.29, "rms_fermi_velocity_1e5_m_per_s": 2.72, "resistivity_times_mean_free_path_1e-16_ohm_m2": 13.7, "lowest_plasma_frequency_eV": 2.64, "highest_plasma_frequency_eV": 3.64, "resistivity_times_mean_free_path_along_best_axis_1e-16_ohm_m2": 11.5, "resistivity_times_mean_free_path_along_worst_axis_1e-16_ohm_m2": 19.4}, "structure": {"cell": {"a": 4.793, "b": 13.86, "c": 4.782, "beta": 109.96}, "sites": [["W", "4e", 0, 0.1494, 0.25], ["Rh", "4e", 0, 0.344, 0.25], ["Pt", "4e", 0, 0.5544, 0.25], ["Pt", "4e", 0, 0.7507, 0.25], ["Pt", "4e", 0, 0.9481, 0.25]], "relaxed_in": "r²SCAN", "starting_structure": "a calculated one from the Alexandria database"}, "ground_state": {"method": "r²SCAN", "program": "dft", "energy_above_hull_meV_per_atom": 34, "magnetic_order": "none"}, "notes_on_the_results": {"notes": ["The plasma frequency is 3.64 eV along [101], 3.51 along [10−1] and 2.64 along b, with a root mean square of 3.29. On their own k-mesh, these sums have 0.83 states per eV and atom at the Fermi level.", "The resistivity times λ is 11.5 × 10⁻¹⁶ Ω m² at 12° from [101], 12.4 at 12° from [10−1] and 19.4 along b, with a harmonic mean of 13.7."]}, "run_times": {"this_property": ["r²SCAN single point with band energies, 9 runs (10 atoms, 336 k-points): from 10 s (bands at 154 k-points) to 37 s (bands at 1,021 k-points) on 16 vCPUs, summing to 3.4 min.", "BoltzTraP2, band interpolation and Boltzmann transport, 4 runs (10 atoms, 9 bands): from 4 s (154 irreducible k-points) to 76 s (3,064 irreducible k-points) on 4 vCPUs (AMD EPYC), summing to 97 s.", "Together these used 60 vCPU-minutes."]}}